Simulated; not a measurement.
{"formula": "Tl3SbS4", "space_group": "P-1", "property": "Bader charges", "method": {"name": "r²SCAN+rVV10, with Bader's analysis of the density", "program": "our DFT code", "known_error": "In our tests on over 100 crystals, our DFT code's and VASP's mean charges of an element differed by 0.01 e in the median, and by about 0.3 e at most, in perchlorates, where our DFT code's match a calculation with all the electrons."}, "notes": ["A Bader charge is not an oxidation state: in a salt it's usually smaller, and in an alloy it also counts how the atoms share the space.", "Our own script averages the atoms' charges, and gives any maximum of the density on a bond between two like atoms of a non-metal or metalloid to those atoms.", "The values leave out spin–orbit coupling.", "The remaining notes are on the crystal's structure and ground state.", "A measured crystal that otherwise matches it is reported with a distortion to a lower symmetry, which the calculated one lacks.", "The gap in r²SCAN+rVV10 is typically 20 to 30% too narrow, by our tests."], "structure": {"cell": {"a": 6.261, "b": 6.353, "c": 11.623, "alpha": 94.55, "beta": 98.6, "gamma": 103.88}, "sites": [["Tl", "2i", 0.0409, 0.0566, 0.2875], ["Tl", "2i", 0.2281, 0.7766, 0.006], ["Tl", "2i", 0.291, 0.7611, 0.4867], ["Sb", "2i", 0.442, 0.4784, 0.7567], ["S", "2i", 0.1866, 0.5456, 0.2289], ["S", "2i", 0.2444, 0.3135, 0.5683], ["S", "2i", 0.2816, 0.2978, 0.9037], ["S", "2i", 0.4433, 0.8485, 0.7732]], "relaxed_in": "r²SCAN+rVV10", "starting_structure": "a measured one from the Crystallography Open Database"}, "values": {"mean_charges_e": {"Tl": 0.61, "Sb": 1.63, "S": -0.86}, "mean_basin_volumes_Å3": {"Tl": 29.1, "Sb": 18.1, "S": 28.7}}, "ground_state": {"method": "r²SCAN+rVV10", "program": "our DFT code", "energy_above_hull_meV_per_atom": 0, "magnetic_order": "none"}, "notes_on_the_results": {"notes": ["The remaining notes are on the crystal's structure and ground state.", "The crystal's relaxation began in space group P1 with 16 atoms in the primitive cell, and ended within 0.03 Å of the higher symmetry of space group P-1."]}, "run_times": {"this_property": ["Our DFT code, r²SCAN+rVV10 single point with Bader charges (16 atoms, 100 k-points): 24 s on 16 vCPUs (AMD EPYC)."]}}